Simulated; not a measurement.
{"formula": "Zr2Ti4C3Sb3", "space_group": "C2/c", "property": "plasma frequency and Fermi velocity", "method": {"name": "r²SCAN", "program": "The DFT code and BoltzTraP2 26.3.1", "known_error": "In our tests on 28 metals, its plasma frequencies missed the measured ones by 13% in the median and were mostly too high, most of all in the magnets Fe and FeSn, at 1.7 and 2.6 times the measured."}, "notes": ["BoltzTraP2 interpolated the bands from 3655 irreducible k-points. The sums over the Fermi surface are at 300 K, without spin–orbit coupling. The plasma frequency is Drude's, unscreened. All electrons are taken to have one mean free path λ, which isn't calculated. Correlations that make electrons heavier are left out."], "structure": {"cell": {"a": 9.945, "b": 5.742, "c": 13.83, "beta": 103.85}, "sites": [["Zr", "8f", 0.0522, 0.0828, 0.9084], ["Ti", "8f", 0.1102, 0.4157, 0.0802], ["Ti", "8f", 0.2236, 0.4177, 0.4198], ["C", "4c", 0.25, 0.25, 0], ["C", "8f", 0.0862, 0.2583, 0.5], ["Sb", "4e", 0, 0.5569, 0.25], ["Sb", "8f", 0.1803, 0.0968, 0.2504]], "relaxed_in": "r²SCAN", "starting_structure": "a calculated one from the Open Quantum Materials Database"}, "values": {"plasma_frequency_eV": 3.86, "rms_fermi_velocity_1e5_m_per_s": 3.94, "resistivity_times_mean_free_path_1e-16_ohm_m2": 13.5, "lowest_plasma_frequency_eV": 2.66, "highest_plasma_frequency_eV": 4.38, "resistivity_times_mean_free_path_along_best_axis_1e-16_ohm_m2": 10.5, "resistivity_times_mean_free_path_along_worst_axis_1e-16_ohm_m2": 28.9}, "ground_state": {"method": "r²SCAN", "program": "dft", "energy_above_hull_meV_per_atom": 69, "magnetic_order": "none"}, "notes_on_the_results": {"notes": ["The plasma frequency is 4.38 eV at 3° from a, 4.30 along b and 2.66 at 3° from the normal to the ab plane, with a root mean square of 3.86. On their own k-mesh, these sums have 0.59 states per eV and atom at the Fermi level.", "The resistivity times λ is 10.5 × 10⁻¹⁶ Ω m² at 2° from a, 10.8 along b and 28.9 at 2° from the normal to the ab plane, with a harmonic mean of 13.5."]}, "run_times": {"this_property": ["r²SCAN single point with band energies, 13 runs (24 atoms, 120 k-points): from 33 s (bands at 57 k-points) to 5.0 min (bands at 913 k-points) on 16 vCPUs, summing to 28 min.", "BoltzTraP2, band interpolation and Boltzmann transport, 4 runs (24 atoms, 12 bands): from 3 s (164 irreducible k-points) to 9 s (1,214 irreducible k-points) on 4 vCPUs, summing to 22 s.", "BoltzTraP2, band interpolation and Boltzmann transport (24 atoms, 12 bands, 3,655 irreducible k-points): 29 s on 32 vCPUs (AMD EPYC).", "Together these used 7.6 vCPU-hours."]}}